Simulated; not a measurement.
{"title": "COF₂ breaking its C–F bond, on bare bixbyite In₂O₃(111)", "sort": "an etchant's dissociation", "process": "chemical etching, by neutral molecules or atoms in a vacuum, with no ions, light or solvent", "equation": "the surface + COF₂(g) → COF (on 1 In and 1 O) + F (on 2 In), with the surface's In106–O115 parted", "notation": "A star marks an atom that is bound to the rest of the solid, a dot a dangling bond, and (g) one molecule or atom in the gas.", "surface": "bare bixbyite In₂O₃(111).", "molecules": ["COF₂, carbonyl fluoride"], "series": [{"series": "A molecule breaks one of its bonds on a bare surface (the surface: bare bixbyite In₂O₃(111))", "what_changes": "the etchant", "here": "COF₂"}, {"series": "A molecule breaks one of its bonds on a bare surface (the etchant: COF₂)", "what_changes": "the surface and its site", "here": "bare bixbyite In₂O₃(111)"}], "method": {"slab": "The slab was cut from the bulk crystal, with 3 trilayers, of which the lowest is held. Its back is bare and relaxed. For this record DFT relaxed all but the 40 held atoms of the slab's 120 (In₄₈O₇₂), in a periodic cell of 14.32 by 14.32 Å at 120° (1.78 nm²) that is 25 Å high. The cell's sides and the held atoms' places were set beforehand, with our DFT code, another plane-wave PAW code.", "dft": "Plane-wave PAW DFT in VASP 6.6.1, with a cutoff of 500 eV, the Γ point alone, Gaussian smearing of 0.01 eV and a dipole correction. Each gas is one molecule in a box, at the same cutoff. The PAW datasets are VASP's C_GW_new, F_GW_new, In_d and O_GW_new, whose projectors are applied in real space on slabs. Structures were converged on r²SCAN+rVV10's own forces, to 0.03 eV/Å unless a doubt says otherwise, by our optimiser, in which a learned potential only chooses the next point. Each energy is then a single point from a fresh start, with its total moment held at a whole number. Where a closed shell on a slab had orbitals that polarise easily, or a narrow gap, a start with opposed moments was tried too, and a triplet if that won, if the gap was narrow or, in r²SCAN+rVV10, if one atom had filled and empty levels close together. A molecule with a small gap was tried at other total moments. Other methods began from r²SCAN+rVV10's moments, and on a slab kept an open shell's total. The lowest state is given, and that search can miss a lower one. The values in HSE06-D3(BJ), rev-vdW-DF2 and RPBE are such single points on r²SCAN+rVV10's structures, and not those methods' own minima or saddles. RPBE has no dispersion term, so can put a state that dispersion binds, as it does a large adsorbed molecule, far too high. Short launches in RPBE start each run, seed its spins, and print the charges of r²SCAN+rVV10's orbitals, which they then hold still. Their energies and forces, of which VASP can warn, aren't used. HSE06's exact exchange is on VASP's coarser grid (PRECFOCK = Fast), which by an estimate puts about 1% of such cases off by 0.02 to 0.05 eV, or over 10% of a small value.", "search": "Paths were searched with the potential PET-MAD (PET-MAD-S 1.6, learned from r²SCAN without spin), with D3(BJ) added. From 9 choices of reacting atoms it relaxed 112 poses with the bonds half made, tried to climb from 17 of them to saddles, and drove the bonds from 10 other starts, and found 9 paths, repeats included. One of the lowest paths was then tried in DFT. A lower path, or another reaction altogether, may exist. Any barrier between the gas and the path's start wasn't searched for in DFT. Beside those counts, a second search from 40 new starts, with another learned potential, offered DFT two further paths. The lowest product was sought from poses of the whole gas, and then by 207 relaxations in another learned potential, with the fragments set down at random sites or as in like cases' products. DFT relaxed 3 of the forms that those searches gave. The times that are listed leave out those searches' runs on the potentials.", "zero_point_terms": "They are harmonic, from the vibrations of 12 atoms at and around the reacting bonds, with all the others held. DFT's are from central differences of 0.03 Å, which soften the turning of an X–H, so that a free H₂'s or HF's reads up to about 200i cm⁻¹. "}, "known_errors": ["This sort of step hasn't been checked against measurements. Where 17 saddles from the same search were set against experiments, mostly for small molecules on silicon and metals, r²SCAN+rVV10's energy from the gas was off by 0.38 eV on average (70% of their mean size), and too low in 16. These checks, and any counts of repeated searches, are from calculations in our DFT code, another code. The quickest 26 of 28 steps that were searched afresh in both codes had the same sort of outcome, though in one a search found only a part of the path. Their r²SCAN+rVV10 barriers and other energies differed by a mean 0.018 eV (under 2%), and by at most 0.05 eV but for two reaction energies (0.13 and 0.28 eV), whose searches probably found different products. The other 2 weren't compared.", "In a random 44 steps with a whole barrier, a harder search from another seed moved that by a mean 0.04 eV (3%), and lowered no highest saddle by over 0.05 eV, but in two it found only a barrier 0.3 or 0.5 eV (5 or 48%) higher. Of eight with a partial or stray path, it lowered one by 1.05 eV (75% of those barriers' mean). Of 11 with no barrier, it gave a saddle in one. ", "Energies are electronic ones, extrapolated to no smearing, with no zero-point, thermal or entropy terms and no spin–orbit coupling. They hold for this slab and coverage, and the slab's size wasn't varied for this case."], "reacting_bonds": {"mechanism_searched": "One C–F bond parts. The halves were drawn towards open atoms of the surface, but are free to end anywhere, or to part further.", "site_and_mechanism": "with F drawn to In and C to O", "bonds_to_break": ["F123–C121"], "pairs_that_the_search_drew_together": ["In103–F123", "O115–C121"]}, "outcome": "No barrier was found along this path. DFT followed it downhill to the reacted state. It starts 0.28 eV below the reactants apart, with the gas's nearest atom 3.1 Å from one of the surface's. The lowest product found with no other bond of the gas parted, no halogen in an anion's site and no new bond between anions is another form of COF (on 1 In and 1 O) + F (on 2 In). DFT also met a lower product, in which F123 has taken O119's site, for a reaction energy of -3.41 eV in r²SCAN+rVV10.", "values": [{"quantity": "barrier from the path's start to its end", "definition": "No saddle was found, in r²SCAN+rVV10. The other methods didn't test that.", "eV": {"r²SCAN+rVV10": 0.0}}, {"quantity": "reaction energy", "definition": "The energy of the path's end less that of the reactants apart. It's negative where the step releases energy. The product is the minimum in which this path ends, and may not be the lowest.", "eV": {"r²SCAN+rVV10": -2.42, "HSE06-D3(BJ)": -2.27, "rev-vdW-DF2": -2.04, "RPBE": -1.43}, "agreement": "The slab's 3 methods with dispersion agree on the sign, and span 0.38 eV, or 16% of r²SCAN+rVV10's value. RPBE, without dispersion, has the same sign as r²SCAN+rVV10.", "zero_point_term_to_add_eV": {"r²SCAN+rVV10": 0.03}}, {"quantity": "reaction energy to the lowest product found", "definition": "The energy of the same bond's splitting, to the lowest product of a separate search over sites and conformers, which a learned potential proposed and DFT relaxed. No path to that product was calculated. This case's series take this value. In it C121 is bonded to O122, O120 and F124; F123 is bonded to In99 and In103. The lowest product also has In108–O120 parted, which its energy includes.", "eV": {"r²SCAN+rVV10": -2.95, "HSE06-D3(BJ)": -2.85, "rev-vdW-DF2": -2.52, "RPBE": -1.84}, "agreement": "The slab's 3 methods with dispersion agree on the sign, and span 0.43 eV, or 15% of r²SCAN+rVV10's value. RPBE, without dispersion, has the same sign as r²SCAN+rVV10."}], "notes": ["DFT's first path had no barrier, and ended on the surface, before anything left, at -2.42 eV from the reactants apart in r²SCAN+rVV10. It then tried the proposed paths whose products the potential put lower. That gave a path whose saddles and end reach -1.40 eV, and whose end, which may be no minimum or may have reacted further, lies at -3.42 eV. It was less sound or not clearly better, so this record gives the first. The first's end lies at -2.42 eV."], "states": {"about": "All of these are r²SCAN+rVV10's, unless a key names another method. An atom's number is its place in the cell, and a bonded neighbour is any atom within about 1.3 times the sum of the covalent radii, which at a saddle can be a mere contact. Energies count from the surface before the step, with any arriving gas far away. Stiff vibrations are the harmonic ones above 1300 cm⁻¹, of the atoms around the reacting bonds alone. A slab's gap and edges are those of the whole thin slab at its k-points, surface states and underside included, so they aren't the material's own. Where a molecule has no bound empty level, its LUMO is a state of its box. The dipole is the whole cell's, and is positive where its positive end is on top. Bader's charges are from VASP's smooth valence density, in basins that critic2 found, and in tests lay up to 0.23 e from those of our DFT code (about 6% of Si's, and 10% of H's). ", "in_order": [{"state": "the surface before the step", "is": "a minimum", "bonded_neighbours_Å": {"In103": "O118 2.11, O83 2.14, O115 2.16, O85 2.16, O88 2.17", "O115": "In106 2.10, In103 2.16, In98 2.16"}, "bader_charges_e": {"In103": 1.86, "O115": -1.24}, "gap_eV": {"r²SCAN+rVV10": 1.39, "HSE06-D3(BJ)": 2.35}, "band_edges_from_the_vacuum_eV": {"r²SCAN+rVV10": {"highest_filled": -6.52, "lowest_empty": -5.13}, "HSE06-D3(BJ)": {"highest_filled": -7.22, "lowest_empty": -4.87}}, "dipole_e_Å": -0.04}, {"state": "the arriving gas", "is": "a molecule of COF₂", "lengths_Å": {"F123–C121": 1.32}, "stiff_vibrations_per_cm": [1967], "bonded_neighbours_Å": {"C121": "O122 1.17, F123 1.32, F124 1.32", "F123": "C121 1.32"}, "bader_charges_e": {"C121": 2.46, "F123": -0.65}, "homo_lumo_gap_eV": {"r²SCAN+rVV10": 7.49, "HSE06-D3(BJ)": 9.05}}, {"state": "the path's start", "is": "no minimum, but the point from which DFT's free relaxation began, as the potential's search placed it", "energy_eV": -0.28, "lengths_Å": {"F123–C121": 1.33, "In103–F123": 3.66, "O115–C121": 3.11}}, {"state": "the path's end", "is": "a minimum", "energy_eV": -2.42, "lengths_Å": {"F123–C121": 3.55, "In103–F123": 2.26, "O115–C121": 1.27}, "stiff_vibrations_per_cm": [1385, 1685], "bonded_neighbours_Å": {"In103": "O118 2.10, O85 2.11, O88 2.12, O83 2.24, O115 2.35, F123 2.26", "O115": "C121 1.27, In103 2.35, In98 2.36", "C121": "O122 1.23, O115 1.27, F124 1.33", "F123": "In99 2.22, In103 2.26"}, "bader_charges_e": {"In103": 1.97, "O115": -1.3, "C121": 2.41, "F123": -0.78, "sum over the atoms from the gas": -0.23}, "gap_eV": {"r²SCAN+rVV10": 1.4, "HSE06-D3(BJ)": 2.37}, "dipole_e_Å": -0.28, "other_bonds_since_the_reactants": "In99–F123 and In106–O122 formed, and In106–O115 parted"}]}, "structures": {"about": "Positions in Å of the reacting groups and the atoms that hold them, with the vacuum along +z. The minima and saddles are r²SCAN+rVV10's. The slab is periodic in its plane, so two bonded atoms may be printed a cell apart.", "the path's start": "O83 12.71 0.96 11.92; O85 10.66 -1.73 12.12; O88 9.05 0.69 12.39; In98 12.80 2.95 12.90; In99 7.05 0.08 12.88; In103 11.06 0.18 13.04; In106 8.97 2.87 13.14; O115 10.90 2.24 13.70; O118 12.55 -0.95 14.00; C121 10.98 2.06 16.80; O122 10.56 3.11 17.09; F123 10.26 0.98 16.52; F124 12.25 1.71 16.73", "the path's end": "O83 12.51 1.00 12.03; O85 10.63 -1.78 12.09; O88 9.23 1.01 12.33; In98 12.92 2.94 12.83; In99 7.28 -0.04 13.05; In103 10.89 -0.01 13.19; In106 8.67 2.97 13.10; O115 11.30 2.03 14.29; O118 12.54 -1.02 14.00; C121 10.60 2.47 15.24; O122 9.40 2.75 15.21; F123 9.02 -0.58 14.33; F124 11.24 2.66 16.39"}, "run_times": ["search for the step's paths with the learned potential PET-MAD and D3(BJ) (124 atoms): 1,782 s on 16 vCPUs (Intel Xeon).", "starts for a second search with the learned potential PET-MAD and D3(BJ) (124 atoms): 418 s on 8 vCPUs (AMD EPYC).", "searches for saddles and their ends with a learned potential, and not DFT (124 atoms): 78 s on one shared H100.", "single points on a second search's paths with the learned potential PET-MAD and D3(BJ) (124 atoms): 98 s on 4 vCPUs (AMD EPYC).", "r²SCAN+rVV10 relaxation in VASP, with the learned potential PET-MAD choosing the steps, 7 runs (120 to 124 atoms): 812 to 4,451 s each on 32 vCPUs (AMD EPYC, Intel Xeon).", "r²SCAN+rVV10 single point in VASP, after a rough start in RPBE, 12 runs (120 to 124 atoms): 433 to 986 s each on 32 vCPUs (AMD EPYC, Intel Xeon).", "r²SCAN+rVV10 relaxation of a molecule in VASP, with the learned potential PET-MAD choosing the steps (4 atoms): 619 s on 8 vCPUs (AMD EPYC).", "r²SCAN+rVV10 single point of a molecule in VASP, after a rough start in RPBE (4 atoms): 80 s on 8 vCPUs (AMD EPYC).", "r²SCAN+rVV10 search for saddles and their ends in VASP, with the learned potential PET-MAD choosing the steps, 2 runs (124 atoms): 5,436 to 22,148 s each on 32 vCPUs (AMD EPYC).", "rev-vdW-DF2 single point in VASP, after a rough start in RPBE, 6 runs (120 to 124 atoms): 458 to 700 s each on 16 vCPUs (AMD EPYC, Intel Xeon).", "RPBE single point in VASP, after a rough start in RPBE, 6 runs (120 to 124 atoms): 403 to 631 s each on 16 vCPUs (AMD EPYC, Intel Xeon).", "HSE06-D3(BJ) single point in VASP, after a rough start in RPBE, 6 runs (120 to 124 atoms): 1,467 to 2,845 s each on 32 vCPUs (AMD EPYC, Intel Xeon).", "rev-vdW-DF2 single point of a molecule in VASP, after a rough start in RPBE (4 atoms): 43 s on 8 vCPUs (AMD EPYC).", "RPBE single point of a molecule in VASP, after a rough start in RPBE (4 atoms): 26 s on 8 vCPUs (AMD EPYC).", "HSE06-D3(BJ) single point of a molecule in VASP, after a rough start in RPBE (4 atoms): 36 s on 8 vCPUs (AMD EPYC).", "r²SCAN+rVV10 force constants by finite differences in VASP, 6 runs (120 to 124 atoms): 13,502 to 24,442 s each on 32 vCPUs (AMD EPYC, Intel Xeon).", "r²SCAN+rVV10 force constants by finite differences in VASP (4 atoms): 555 s on 8 vCPUs (AMD EPYC)."]}